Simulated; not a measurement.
{"material": "amorphous SiO₂/largely crystalline HfO₂ with an oxide layer of 50% La and 50% Nb, at 10.9×10¹⁴ cations/cm²", "family": "thinner and thicker dipole layers between amorphous silica and largely crystalline hafnia", "design": {"dopant": "La", "codopant": "Nb", "share": 50, "cations": 12}, "added_cations_1e14_per_cm2": {"La": 5.44, "Nb": 5.44}, "method": "Learned potentials made this structure. NEP89 quenched the two films, and PET-MAD relaxed them, and then, with every mass set to 25 u, melted the middle of the stack at 5000 K, held it at 3200 K for 4.5 ps, cooled it to 1400 K in 9 ps and then to 100 K, and relaxed it. r²SCAN at 500 eV (PAW, Γ point, dipole correction) then relaxed it for up to 12 steps, towards 0.12 eV/Å. Atoms tagged 0 stayed where the potentials put them, and those tagged 2 moved as one body. The undoped stacks' and crystalline oxides' values were calculated beforehand in the DFT code, with the same PAW files. A threshold shift is the vacuum step of a blank, which is the same stack with a layer of HfO₂, less this stack's. The blank's layer has as many cations as this one. What HSE06 adds to the blank is taken from a blank with eight. No cell was tested for whether bonds still join the silica to the hafnia.", "check_against_measurements": "At this dose the method failed its check. With La, Al and Y, mean shifts from the blank were 0.37 V off, where predicting no shift gives 0.29, though the three came out in the measured order. From the stack with no layer, which wasn't the check's zero, they were 0.20 V off. The measured values were interpolated or scaled from other doses, and the other elements and quantities are unchecked at this one. Measured with La alone, in other stacks: −55 mV for each 10¹⁴/cm² (Suarez-Segovia et al., IEEE Electron Device Letters), and −0.35 V from a cap of unknown dose (Sato et al., VLSI Symposium 2008). No measured shift was compared for Nb.", "limits": "There is no silicon channel, gate metal or fixed charge, and the layer was put at the interface by hand. The potentials have no explicit long-range electrostatics. PET-MAD's energies favour large dipoles more than r²SCAN's do, so it probably exaggerates differences between layers. The slab's free faces can set its gap. The melt's height is fixed by an assumed volume for each oxide, which the added thickness mostly repeats.", "note": "This is one small glass. Its step scatters from glass to glass by 0.6 to 1.2 V, depending on the layer, so only the mean of many is a prediction. A state's shares are as the DFT code divides it among the atoms, and another division would give other shares.", "zero_of_the_shifts": "The blank only adds HfO₂ to HfO₂, which should shift nothing, yet its vacuum step lies 0.41 ± 0.05 V from that of the stack with no layer, for an unknown cause. So the zero of these shifts is unsure by about that much, and those from the blank were mostly more negative than the measured ones.", "threshold_shift_of_all_cells_V": {"mean": -0.447, "standard_error": 0.075, "cells": 128, "mean_from_the_stack_with_no_layer": -0.037}, "r2SCAN": {"vacuum_step_hafnia_less_silica_eV": -1.964, "slab_gap_eV": 3.83, "highest_filled_state_shares": {"O": 0.93, "Si": 0.02, "Hf": 0.0, "La": 0.04, "Nb": 0.0}, "lowest_empty_state_shares": {"O": 0.33, "Si": 0.0, "Hf": 0.06, "La": 0.01, "Nb": 0.6}, "threshold_shift_V": -0.828, "largest_force_left_eV_per_angstrom": 0.091, "dopants": {"La": {"effective_coordination_number": 4.29, "oxygen_bond_angstrom": 2.354, "share_of_its_oxygens_on_Si": 0.4, "share_of_its_oxygens_on_Hf": 0.2}, "Nb": {"effective_coordination_number": 4.49, "oxygen_bond_angstrom": 1.913, "share_of_its_oxygens_on_Si": 0.21, "share_of_its_oxygens_on_Hf": 0.46}}, "Si_O_Si_bridges": 42, "oxygens_on_one_Si": 12, "O_O_bonds": 0}, "structure_from_the_learned_potentials": {"cell_angstrom": [10.5, 10.5, 31.0], "elements": "O O O O O O Si O O O O Si O Si O O O O O O Si Si O O O Si O O Si Si O O Si O O O Si Si O O O Si O Si O Si O O O O O Si Si Si O O Si Si O Si O Si O Si O O O Si O O O Si O Hf Hf O O Hf O Hf Hf O O Hf O O Hf O O O O O Hf Hf Hf O O O O O O Hf O Hf O O O Hf O Hf O Hf Hf Hf O O Hf O O O O O O Hf O O O O O O O O Hf O O O Hf Hf O O Hf Hf O O O O La O La O O La O O O Nb O Nb La O O O Nb O O O Nb O O O La O O Nb O Nb O O O La", "tags": "011100101001001010101011100101000010110010110100011001110010010011011101122211221122222221111111222122221222111221111121211112221121122121222111111111111111111111111111111111111111", "positions_angstrom": [[5.513, 0.102, 5.441], [9.46, 0.643, 9.618], [1.243, 4.581, 13.893], [6.27, 7.087, 10.349], [1.048, 9.253, 6.204], [4.401, 6.578, 8.329], [4.367, 3.416, 9.54], [0.268, 1.223, 5.4], [7.95, 2.669, 10.386], [9.171, 1.807, 7.386], [7.974, 6.078, 5.272], [4.93, 4.331, 12.278], [6.774, 4.021, 6.25], [9.333, 6.546, 8.013], [8.221, 0.733, 11.969], [2.059, 8.61, 8.518], [0.022, 7.175, 12.151], [5.366, 3.629, 8.332], [9.421, 6.693, 9.656], [2.837, 3.448, 8.891], [5.152, 7.611, 9.305], [8.251, 4.642, 6.05], [4.586, 4.526, 10.701], [8.032, 6.154, 11.902], [7.821, 5.191, 17.029], [6.03, 10.327, 8.455], [4.247, 4.987, 6.287], [6.71, 0.251, 9.864], [10.263, 1.562, 8.538], [2.714, 8.899, 9.936], [8.074, 7.434, 7.459], [4.642, 2.486, 6.032], [9.298, 1.867, 5.766], [9.106, 3.44, 5.328], [3.514, 10.277, 9.887], [2.879, 0.58, 5.94], [8.056, 1.079, 10.346], [1.927, 3.488, 12.902], [4.71, 0.629, 7.914], [7.489, 8.835, 5.345], [3.817, 0.529, 12.438], [4.408, 0.924, 6.324], [1.541, 8.877, 11.008], [3.533, 0.968, 10.954], [7.22, 0.104, 7.401], [0.036, 5.03, 14.936], [5.75, 8.758, 8.218], [9.016, 5.047, 7.439], [2.831, 7.26, 6.384], [2.052, 1.633, 10.727], [9.328, 1.836, 14.396], [1.318, 0.357, 6.32], [1.547, 7.996, 7.111], [1.673, 3.031, 10.009], [3.516, 3.951, 13.084], [1.474, 3.93, 11.383], [7.268, 7.373, 6.025], [4.265, 6.544, 6.707], [6.475, 8.17, 12.902], [5.257, 3.793, 6.719], [1.049, 0.831, 7.857], [6.508, 6.854, 11.955], [5.643, 7.14, 6.065], [7.098, 10.354, 5.789], [4.593, 2.055, 10.376], [3.93, 7.917, 10.329], [0.276, 7.023, 7.393], [1.249, 8.241, 12.46], [5.386, 5.877, 12.686], [0.278, 2.938, 9.231], [8.124, 0.929, 5.128], [9.176, 7.205, 11.202], [2.272, 2.015, 21.969], [0.434, 1.844, 25.442], [0.435, 7.099, 25.44], [5.687, 2.998, 25.863], [7.359, 9.833, 20.161], [5.61, 3.395, 20.469], [9.189, 8.249, 25.864], [9.186, 9.684, 24.336], [0.461, 1.006, 21.833], [9.169, 9.967, 22.161], [2.18, 8.247, 25.866], [7.434, 7.101, 25.445], [7.434, 0.595, 23.855], [3.934, 0.595, 23.853], [2.185, 4.433, 24.343], [5.685, 8.248, 25.872], [9.185, 5.807, 25.813], [0.346, 4.164, 16.324], [3.979, 4.728, 20.317], [3.873, 7.479, 19.987], [2.178, 8.809, 20.482], [3.8, 7.794, 17.758], [7.389, 0.768, 21.739], [9.292, 4.691, 22.001], [7.438, 3.321, 24.048], [3.935, 5.846, 23.858], [0.438, 5.838, 23.86], [3.931, 10.022, 20.285], [0.436, 3.312, 24.051], [3.934, 7.097, 25.444], [5.682, 0.557, 25.81], [2.184, 9.682, 24.335], [9.439, 3.564, 18.693], [0.435, 8.562, 24.042], [2.188, 5.805, 25.814], [5.686, 4.438, 24.339], [9.034, 7.242, 21.685], [3.944, 0.863, 21.768], [7.458, 2.19, 20.178], [5.684, 9.686, 24.341], [9.189, 4.436, 24.342], [7.346, 6.122, 21.688], [5.64, 7.26, 21.943], [0.483, 7.683, 20.245], [2.288, 3.482, 20.464], [0.505, 10.239, 20.267], [2.183, 2.994, 25.871], [5.72, 4.688, 22.175], [3.935, 3.32, 24.054], [7.514, 0.877, 17.244], [2.146, 4.753, 22.207], [3.897, 6.114, 21.752], [0.686, 0.343, 16.02], [9.184, 0.554, 25.808], [3.936, 8.569, 24.055], [0.434, 0.588, 23.857], [5.707, 9.919, 22.176], [9.073, 1.946, 22.021], [7.434, 5.847, 23.86], [2.467, 6.108, 17.404], [9.389, 8.888, 20.433], [9.185, 2.996, 25.868], [5.683, 5.806, 25.813], [6.917, 7.102, 19.731], [7.435, 1.851, 25.438], [0.479, 6.178, 21.689], [7.434, 8.569, 24.054], [2.184, 0.552, 25.807], [3.934, 1.847, 25.439], [5.582, 8.692, 20.446], [9.137, 9.204, 18.443], [2.182, 9.994, 22.211], [0.509, 6.562, 15.165], [2.227, 7.288, 21.958], [8.282, 3.316, 12.527], [2.523, 7.485, 13.085], [8.592, 3.008, 16.585], [6.541, 0.043, 14.036], [0.986, 5.147, 19.987], [2.673, 0.981, 17.886], [3.776, 0.802, 16.171], [0.361, 2.627, 20.571], [1.462, 2.034, 13.471], [0.248, 0.651, 14.29], [1.943, 3.298, 18.442], [6.639, 5.53, 18.332], [4.296, 10.07, 14.395], [7.708, 8.626, 16.412], [5.689, 1.946, 21.953], [5.475, 9.077, 18.288], [7.801, 9.684, 13.063], [5.876, 3.828, 18.466], [3.947, 2.173, 20.051], [10.229, 6.406, 17.874], [0.991, 5.102, 18.002], [9.222, 9.622, 14.273], [3.67, 8.14, 15.814], [6.093, 3.381, 12.779], [10.089, 8.302, 16.462], [7.434, 4.712, 20.228], [8.557, 8.666, 11.414], [7.33, 9.678, 17.824], [1.059, 9.565, 13.425], [9.021, 3.323, 20.498], [5.25, 6.374, 17.469], [2.3, 9.034, 18.365], [9.088, 4.571, 14.476], [3.052, 6.228, 14.749]]}, "structure_after_r2SCAN": {"cell_angstrom": [10.5, 10.5, 31.0], "elements": "O O O O O O Si O O O O Si O Si O O O O O O Si Si O O O Si O O Si Si O O Si O O O Si Si O O O Si O Si O Si O O O O O Si Si Si O O Si Si O Si O Si O Si O O O Si O O O Si O Hf Hf O O Hf O Hf Hf O O Hf O O Hf O O O O O Hf Hf Hf O O O O O O Hf O Hf O O O Hf O Hf O Hf Hf Hf O O Hf O O O O O O Hf O O O O O O O O Hf O O O Hf Hf O O Hf Hf O O O O La O La O O La O O O Nb O Nb La O O O Nb O O O Nb O O O La O O Nb O Nb O O O La", "tags": "011100101001001010101011100101000010110010110100011001110010010011011101122211221122222221111111222122221222111221111121211112221121122121222111111111111111111111111111111111111111", "positions_angstrom": [[5.513, 0.102, 5.441], [9.455, 0.646, 9.606], [1.121, 4.748, 13.746], [6.235, 7.125, 10.339], [1.048, 9.253, 6.204], [4.401, 6.578, 8.329], [4.356, 3.452, 9.538], [0.268, 1.223, 5.4], [7.889, 2.701, 10.248], [9.171, 1.807, 7.386], [7.974, 6.078, 5.272], [4.863, 4.458, 12.251], [6.774, 4.021, 6.25], [9.333, 6.546, 8.013], [8.24, 0.845, 11.905], [2.059, 8.61, 8.518], [-0.046, 7.308, 12.111], [5.366, 3.629, 8.332], [9.389, 6.718, 9.652], [2.837, 3.448, 8.891], [5.116, 7.638, 9.299], [8.251, 4.642, 6.05], [4.542, 4.604, 10.668], [7.98, 6.268, 11.9], [7.733, 5.52, 16.763], [6.03, 10.327, 8.455], [4.247, 4.987, 6.287], [6.693, 0.255, 9.868], [10.263, 1.562, 8.538], [2.69, 8.952, 9.929], [8.074, 7.434, 7.459], [4.642, 2.486, 6.032], [9.298, 1.867, 5.766], [9.106, 3.44, 5.328], [3.5, 10.324, 9.864], [2.879, 0.58, 5.94], [8.038, 1.115, 10.281], [1.859, 3.631, 12.83], [4.71, 0.629, 7.914], [7.489, 8.835, 5.345], [3.68, 0.593, 12.409], [4.408, 0.924, 6.324], [1.485, 9.008, 10.962], [3.459, 1.022, 10.917], [7.22, 0.104, 7.401], [-0.108, 5.204, 14.756], [5.75, 8.758, 8.218], [9.016, 5.047, 7.439], [2.831, 7.26, 6.384], [1.976, 1.662, 10.672], [9.234, 2.014, 14.313], [1.318, 0.357, 6.32], [1.547, 7.996, 7.111], [1.645, 3.069, 9.96], [3.438, 4.114, 13.058], [1.463, 4.018, 11.291], [7.268, 7.373, 6.025], [4.265, 6.544, 6.707], [6.411, 8.292, 12.872], [5.257, 3.793, 6.719], [1.049, 0.831, 7.857], [6.457, 6.96, 11.948], [5.643, 7.14, 6.065], [7.098, 10.354, 5.789], [4.552, 2.109, 10.407], [3.899, 7.962, 10.326], [0.276, 7.023, 7.393], [1.166, 8.389, 12.414], [5.314, 5.998, 12.666], [0.248, 2.968, 9.189], [8.124, 0.929, 5.128], [9.112, 7.305, 11.166], [2.172, 2.229, 21.726], [0.339, 2.069, 25.201], [0.34, 7.324, 25.2], [5.592, 3.222, 25.623], [7.236, 10.073, 19.933], [5.522, 3.612, 20.21], [9.093, 8.474, 25.624], [9.09, 9.909, 24.096], [0.358, 1.215, 21.59], [9.067, 10.188, 21.923], [2.084, 8.472, 25.626], [7.339, 7.326, 25.204], [7.339, 0.82, 23.615], [3.838, 0.82, 23.613], [2.089, 4.658, 24.103], [5.59, 8.473, 25.632], [9.09, 6.032, 25.573], [0.17, 4.347, 16.15], [3.895, 4.947, 20.057], [3.768, 7.685, 19.795], [2.071, 9.012, 20.27], [3.673, 7.95, 17.586], [7.288, 1.002, 21.503], [9.201, 4.908, 21.782], [7.343, 3.546, 23.808], [3.839, 6.071, 23.618], [0.342, 6.063, 23.62], [3.819, 10.24, 20.059], [0.341, 3.537, 23.81], [3.839, 7.322, 25.204], [5.586, 0.782, 25.57], [2.088, 9.907, 24.094], [9.314, 3.797, 18.472], [0.339, 8.787, 23.801], [2.092, 6.03, 25.574], [5.591, 4.662, 24.098], [8.936, 7.465, 21.481], [3.848, 1.089, 21.528], [7.372, 2.421, 19.958], [5.589, 9.91, 24.1], [9.093, 4.66, 24.102], [7.248, 6.357, 21.463], [5.54, 7.487, 21.722], [0.376, 7.896, 20.04], [2.19, 3.699, 20.232], [0.398, 10.446, 20.031], [2.087, 3.219, 25.631], [5.622, 4.91, 21.929], [3.84, 3.545, 23.814], [7.343, 1.099, 17.051], [2.069, 4.969, 21.97], [3.805, 6.321, 21.509], [0.582, 0.52, 15.924], [9.088, 0.779, 25.568], [3.84, 8.794, 23.815], [0.339, 0.813, 23.616], [5.6, 10.152, 21.947], [8.976, 2.172, 21.795], [7.338, 6.072, 23.62], [2.314, 6.303, 17.21], [9.284, 9.097, 20.202], [9.09, 3.221, 25.628], [5.588, 6.031, 25.572], [6.852, 7.355, 19.514], [7.34, 2.076, 25.197], [0.38, 6.403, 21.466], [7.338, 8.794, 23.813], [2.088, 0.777, 25.566], [3.838, 2.072, 25.199], [5.473, 8.918, 20.23], [9.008, 9.43, 18.226], [2.076, 10.215, 21.981], [0.352, 6.73, 15.005], [2.131, 7.499, 21.741], [8.204, 3.43, 12.37], [2.453, 7.644, 13.022], [8.35, 3.242, 16.387], [6.472, 0.241, 13.855], [0.855, 5.346, 19.788], [2.541, 1.162, 17.678], [3.704, 0.956, 16.01], [0.26, 2.824, 20.332], [1.388, 2.193, 13.404], [0.155, 0.822, 14.198], [1.834, 3.523, 18.229], [6.588, 5.781, 18.109], [4.278, 10.137, 14.297], [7.526, 8.827, 16.225], [5.593, 2.179, 21.715], [5.343, 9.264, 18.09], [7.734, 9.807, 12.973], [5.92, 4.023, 18.207], [3.86, 2.397, 19.822], [10.081, 6.613, 17.734], [0.822, 5.295, 17.798], [9.126, 9.798, 14.211], [3.603, 8.252, 15.65], [6.021, 3.505, 12.752], [9.932, 8.474, 16.262], [7.358, 4.96, 20.007], [8.477, 8.764, 11.334], [7.188, 9.897, 17.633], [0.937, 9.706, 13.368], [8.936, 3.551, 20.282], [5.113, 6.526, 17.315], [2.184, 9.209, 18.169], [8.951, 4.744, 14.281], [2.963, 6.323, 14.643]]}, "run_times": ["melt and quench of 2 cells with the learned potential PET-MAD, 64 runs (180 atoms): 2,250 to 5,180 s each on 4 vCPUs (AMD EPYC, Intel Xeon).", "r²SCAN relaxation, 128 runs (180 atoms): 137 to 967 s each on 16 vCPUs (AMD EPYC, Intel Xeon).", "HSE06 single point, 4 runs (180 atoms): 591 to 1,078 s each on 16 vCPUs (AMD EPYC, Intel Xeon)."]}